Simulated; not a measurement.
{"formula": "RbMg3CdSb3", "space_group": "Pmm2", "property": "band gap under pressure", "method": {"name": "r²SCAN+rVV10, from cells of slightly less and more volume with the shape and atoms relaxed, at 0 K", "program": "dft", "known_error": "In our tests of r²SCAN on nine mostly stiff crystals without moments, the gap's dE/d ln V was on average 1.0 eV from the measured one and its dE/dP 7 meV per GPa, though a soft crystal's error per GPa can be many times that."}, "notes": ["The slopes leave out spin–orbit coupling, which can change them.", "The remaining notes are on the crystal's structure and ground state.", "Without spin–orbit coupling, a narrow gap in r²SCAN+rVV10 of a compound of Sb, Te, Hg or Tl can be too wide as well as too narrow.", "With spin–orbit coupling a gap in r²SCAN+rVV10 is usually too narrow, so it needn't be nearer the real one than the gap without."], "caution": "Some of these results are doubtful; see the notes after them.", "values": {"gap_slope_with_pressure_meV_per_GPa": null, "gap_slope_with_log_volume_eV": null, "least_direct_gap_slope_with_log_volume_eV": 0.46, "hydrostatic_bulk_modulus_GPa": 25.2}, "structure": {"cell": {"a": 4.671, "b": 4.698, "c": 11.192}, "sites": [["Rb", "1a", 0, 0, 0], ["Mg", "1b", 0, 0.5, 0.3343], ["Mg", "1c", 0.5, 0, 0.3339], ["Mg", "1c", 0.5, 0, 0.6615], ["Cd", "1b", 0, 0.5, 0.6626], ["Sb", "1a", 0, 0, 0.4947], ["Sb", "1d", 0.5, 0.5, 0.1953], ["Sb", "1d", 0.5, 0.5, 0.8058]], "relaxed_in": "r²SCAN+rVV10", "starting_structure": "a calculated one from the Open Quantum Materials Database"}, "ground_state": {"method": "r²SCAN+rVV10", "program": "dft", "energy_above_hull_meV_per_atom": 0, "band_gap_eV": 1.01, "band_gap_with_spin_orbit_eV": 0.88, "magnetic_order": "none"}, "notes_on_the_results": {"notes": ["With 2% less and more volume (steps of 0.02 in ln V), and the shape and atoms relaxed, the pressure changes by +0.53 and −0.47 GPa, which is a bulk modulus of 25.2 GPa. Each 1% of volume changes a by 0.24%, b by 0.26% and c by 0.50%.", "The r²SCAN+rVV10 gap changes by −51 meV when squeezed and by −1 meV when stretched. Those make no single slope, as the bottom of the conduction bands moves to another k-point when squeezed. The squeezed side alone gives a dE/d ln V of 2.57 eV and the stretched side −0.04, and neither counts as a result.", "The least direct gap changes by −12 meV when squeezed and by +6 meV when stretched, so its dE/d ln V is 0.46 eV and its dE/dP is −18.5 meV per GPa. The two sides differ, so that slope is rough.", "A slope of under 1 eV in the volume is within the method's error, so even its sign is unsure."]}, "run_times": {"this_property": ["r²SCAN+rVV10 relaxation in a fixed cell, 6 runs (8 atoms, 168 k-points): from 10 s to 20 s (both of those: 3 steps) on 16 vCPUs (Intel Xeon), summing to 86 s.", "r²SCAN+rVV10 single point with band energies, 3 runs (8 atoms, bands at 37 k-points): from 16 s to 26 s (both of those: 36 k-points) on 4 vCPUs (Intel Xeon), summing to 58 s.", "Together these used 27 vCPU-minutes."]}}